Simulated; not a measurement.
{"formula": "YMoO3", "space_group": "Pnma", "property": "refractive index and optical absorption", "method": {"name": "r²SCAN+U by independent particles, moved to HSE06's gap, without excitons, local fields, phonons or spin–orbit coupling", "program": "dft", "known_error": "We have no test on magnets, and in our tests on 54 other crystals with direct gaps over 1.2 eV, it missed the refractive index measured below the gap by 3% on average."}, "notes": ["In a magnet one shift for all transitions is crude, and those within an ion's own shell, which colour many such crystals, are missing.", "The onsets share the error of HSE06's gap. In our one test on a magnet of a 4d or 5d metal HSE06's gap was about 2 eV wider than the measured one, and in 44 magnetic insulators of 3d metals it missed by 0.7 eV on average.", "Coordinates of k are in the reciprocal axes of the conventional cell.", "The remaining notes are on the crystal's structure and ground state.", "The gap in r²SCAN+U may be too narrow, but a U on Mo or W can also open a gap in a crystal that is really a metal.", "r²SCAN+U can choose the wrong magnetic order, or give one to a crystal that really has none."], "caution": "Some of these results are doubtful; see the notes after them.", "values": {"refractive_index_at_long_wavelengths": 2.26, "electronic_permittivity": 5.12, "refractive_index_at_589_nm": 2.35, "refractive_index_at_589_nm_by_polarisation": {"along a": 2.4, "along b": 2.29, "along c": 2.37}, "birefringence_at_long_wavelengths": 0.084, "birefringence_at_589_nm": 0.105, "abbe_number": 16, "onset_of_direct_absorption_at_1_per_μm_eV": 3.16, "onset_above_band_gap_eV": 0.3, "onset_of_direct_absorption_at_10_per_μm_eV": 3.5, "direct_absorption_at_589_nm_per_μm": 0, "efficiency_of_an_ideal_solar_cell_0.5_μm_thick_by_direct_absorption_percent": 3.6}, "structure": {"cell": {"a": 5.802, "b": 7.851, "c": 5.432}, "sites": [["Y", "4c", 0.0679, 0.25, 0.4791], ["Mo", "4a", 0, 0, 0], ["O", "4c", 0.4348, 0.25, 0.6371], ["O", "8d", 0.1915, 0.5669, 0.6839]], "relaxed_in": "r²SCAN+U (U = 2.7 eV on Mo)", "starting_structure": "a calculated one from the Alexandria database"}, "ground_state": {"method": "r²SCAN+U", "program": "dft", "energy_above_hull_meV_per_atom": 0, "magnetic_order": "antiferromagnetic"}, "notes_on_the_results": {"notes": ["Every transition is moved down by 0.31 eV, which makes the least direct gap 2.86 eV, as in HSE06. That is also its band gap.", "The transition across r²SCAN+U's least direct gap, at the zone-boundary point k = (0, 0.5, 0.5), is weak: its Kane energy 2|p|²/m is 0.16 eV, as a mean over polarisations (0.00 along a, 0.15 along b and 0.33 along c). The first transition at that point whose mean Kane energy is 1 eV or more lies 2.52 eV higher.", "The polarisations' onsets lie close together: their spread, from where one reaches 1 per μm to where all do, is 0.07 eV.", "Up to 10 eV, the mean ε₂, smoothed, has peaks of 2.1 at 3.7 eV and 7.7 at 7.6 eV.", "Sunlight (AM1.5G) offers 2.7 mA/cm² above the band gap of 2.86 eV, of which a film 500 nm thick on a mirror, with no reflection at its front, absorbs 1.5. With only the radiative loss of a perfect absorber with that gap, a film's efficiency would be 3.6%.", "HSE06 can hold up moments and open a false gap in a compound of a 4d or 5d metal that is really a metal, as many ruthenates and molybdates are.", "The remaining notes are on the crystal's structure and ground state.", "Learned potentials relaxed some other structures of this formula and put them higher, and DFT didn't calculate them, so one may still be lower."]}, "run_times": {"this_property": ["HSE06 single point with band energies (20 atoms, 24 k-points, bands at 2 k-points, spin-polarised): 35 s on 16 vCPUs (AMD EPYC).", "PBEsol+U single point (20 atoms, 12 k-points, spin-polarised): 6 s on 4 vCPUs (AMD EPYC 9R45).", "HSE06 single point (20 atoms, 24 k-points, spin-polarised): 90 s on 16 vCPUs (AMD EPYC).", "r²SCAN+U single point with independent-particle optics, 2 runs (20 atoms, 160 k-points, spin-polarised): 39 s (1 k-point for the optics, 71 empty bands) and 14 min (96 empty bands) on 16 vCPUs (AMD EPYC).", "Together these used 4.5 vCPU-hours."]}}